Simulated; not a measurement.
{"formula": "Zn3ScGaO6", "space_group": "R3m", "property": "large polarons", "method": {"name": "r²SCAN, by Fröhlich's model and Feynman's solution of it, from the band masses, the Born charges and the vibrations at Γ", "program": "dft", "known_error": "In our tests on six simple semiconductors and halides, the electrons' coupling lay within 20% of the value that follows from measurements in five (listed by Devreese, arXiv:cond-mat/0004497) and was half of it in CuCl (whose measured phonon we took from memory), and holes, edges of d or f bands and compounds of Pb, Bi or Po weren't tested."}, "notes": ["Masses are in electron masses, at the polar phonons' energy from each band edge, and α is the Fröhlich coupling. The model leaves out short-range forces, which can trap a carrier whatever its α.", "Here k is in the reciprocal vectors of the cell that is given.", "The remaining notes are on the crystal's structure and ground state.", "The gap of an oxide of Zn, Cd, In or tetravalent Sn in r²SCAN is often half the real one."], "caution": "Some of these results are doubtful; see the notes after them.", "structure": {"cell": {"a": 3.256, "c": 41.267}, "sites": [["Zn", "3a", 0, 0, 0], ["Zn", "3a", 0, 0, 0.1263], ["Zn", "3a", 0, 0, 0.5225], ["Sc", "3a", 0, 0, 0.2613], ["Ga", "3a", 0, 0, 0.3965], ["O", "3a", 0, 0, 0.0633], ["O", "3a", 0, 0, 0.174], ["O", "3a", 0, 0, 0.3487], ["O", "3a", 0, 0, 0.4445], ["O", "3a", 0, 0, 0.57], ["O", "3a", 0, 0, 0.9527]], "relaxed_in": "r²SCAN", "starting_structure": "a calculated one, made by putting other elements into a structure from the Materials Project or the Crystallography Open Database and relaxing it with the learned potential PET-OMat"}, "values": {"electron_frohlich_coupling": 1.33, "electron_polaron_binding_meV": 95, "electron_polaron_mass_m_e": 0.42, "hole_frohlich_coupling": 3.88, "hole_polaron_binding_meV": 286, "hole_polaron_mass_m_e": 14, "mean_longitudinal_polar_phonon_meV": 70}, "ground_state": {"method": "r²SCAN", "program": "dft", "energy_above_hull_meV_per_atom": 24, "magnetic_order": "none"}, "notes_on_the_results": {"notes": ["ε∞ is 4.05 and ε₀ is 12.2, and 1/ε∞ − 1/ε₀, as a mean over directions, is 0.165. The longitudinal polar modes that screen most lie between 52 and 84 meV.", "Electrons, at Γ: the conductivity mass is 0.33, and α uses ⟨√m⟩² = 0.33. Summed over the polar modes, α is 1.33, and with a mean phonon of 70 meV the length √(ħ/2mω) is 12.9 Å. The polaron is bound by 95.2 meV, and its mass is 0.42.", "Holes, at the zone-boundary point k = (0, 0, 1.5): the conductivity mass is 2.9, and α uses ⟨√m⟩² = 2.7, over 2 bands. Summed over the polar modes, α is 3.88, and with a mean phonon of 70 meV the length √(ħ/2mω) is 4.5 Å. The polaron is bound by 286 meV, and its mass is 14. With the band's anisotropy, the coupling is taken to add to the polaron's mass as α = 5.32 would in a round band. The bands' mixing, which is left out, would make the polaron heavier. By direction and band, the masses run from about 0.69 to 140 or more, so one mass stands for them only roughly. So heavy a carrier, with so short a length, may really be a small polaron, which this model doesn't describe."]}, "run_times": {"this_property": ["r²SCAN DFPT Γ-point phonons, permittivity and Born charges with their ground state (11 atoms, 128 k-points, further k-points of its own for the field's response): 31 s on 16 vCPUs (AMD EPYC).", "r²SCAN single point with band energies, 2 runs (11 atoms, 100 k-points, bands at 56 k-points): 11 to 12 s each on 4 vCPUs (AMD EPYC).", "Together these used 9.8 vCPU-minutes."]}}